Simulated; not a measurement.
{"formula": "Mg3Rh2ZnIn3", "space_group": "P-62m", "property": "electric field gradients and quadrupole couplings", "method": {"name": "r²SCAN", "program": "dft", "known_error": "In our tests on 74 crystals, 83 quadrupole couplings of various elements lay typically 10% from the measured ones, and within 25% four times in five, though small ones can be far off."}, "notes": ["The gradients are for atoms at rest. Vzz is the tensor's principal value of largest size. A coupling is the size of eQVzz/h, for the isotope's tabulated quadrupole moment Q (Stone, IAEA, INDC(NDS)-0833, 2021).", "Spin–orbit coupling is left out, which can move the gradients at and beside In. In our tests it moved some heavy elements' by next to nothing, and Bi's in Bi₂Se₃ by over half."], "caution": "Some of these results are doubtful; see the notes after them.", "structure": {"cell": {"a": 7.723, "c": 3.19}, "sites": [["Mg", "3f", 0.384, 0, 0], ["Rh", "2d", "1/3", "2/3", 0.5], ["Zn", "1a", 0, 0, 0], ["In", "3g", 0.7024, 0, 0.5]], "relaxed_in": "r²SCAN", "starting_structure": "a calculated one from the Alexandria database"}, "values": {"sites": {"Mg": {"Vzz_1e21_V_per_m2": 1.18, "asymmetry": 0.83, "isotope": "25Mg", "quadrupole_coupling_size_MHz": 5.68, "highest_NQR_line_MHz": 1.54}, "Rh": {"Vzz_1e21_V_per_m2": 0.71, "asymmetry": 0.0}, "Zn": {"Vzz_1e21_V_per_m2": 3.75, "asymmetry": 0.0, "isotope": "67Zn", "quadrupole_coupling_size_MHz": 11.1, "highest_NQR_line_MHz": 3.32}, "In": {"Vzz_1e21_V_per_m2": 14.5, "asymmetry": 0.34, "Vzz_axis": "along c", "isotope": "115In", "quadrupole_coupling_size_MHz": 271, "highest_NQR_line_MHz": 44.7}}}, "ground_state": {"method": "r²SCAN", "program": "dft", "energy_above_hull_meV_per_atom": 110, "magnetic_order": "none"}, "notes_on_the_results": {"notes": ["By Löwdin's projections, In's p orbital along the axis of Vzz holds 0.78 electrons, and the two across it 1.01 each on average. These counts move charge from anions to cations, so they compare only between sites with like neighbours, and to about 0.03 electron. In our tests such counts followed large changes of a gradient, but not always those of about 10%.", "At Mg, Rh and Zn, a coarser mesh of k-points may change the gradient by up to a quarter, or by 0.04 × 10²¹ V/m² where it is small.", "Where the asymmetry is near 1, Vzz's sign and axis say little."]}, "run_times": {"this_property": ["r²SCAN single point with electric field gradients (9 atoms, 3,146 k-points): 12 s on 16 vCPUs (AMD EPYC).", "r²SCAN single point with electric field gradients (9 atoms, 1,620 k-points): 49 s on 4 vCPUs (Intel Xeon).", "r²SCAN single point (9 atoms, 784 k-points): 54 s on 4 vCPUs (Intel Xeon).", "Together these used 10 vCPU-minutes."]}}